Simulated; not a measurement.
{"formula": "Pd8GeBi2", "space_group": "Immm", "property": "electric field gradients and quadrupole couplings", "method": {"name": "r²SCAN", "program": "our DFT code", "known_error": "In our tests on 74 crystals, 83 quadrupole couplings of various elements lay typically 10% from the measured ones, and within 25% four times in five, though small ones can be far off."}, "notes": ["The gradients are for atoms at rest. Vzz is the tensor's principal value of largest size. A coupling is the size of eQVzz/h, for the isotope's tabulated quadrupole moment Q (Stone, IAEA, INDC(NDS)-0833, 2021, and for Bi arXiv:2503.19488). A site's number counts its element's sites in the structure's order. The gradients are calculated with harder PAW data than usual, which can change the gradients at elements other than Bi by about a tenth.", "Spin–orbit coupling is left out, which can move the gradients at and beside Bi. In our tests it moved some heavy elements' by next to nothing, and Bi's in Bi₂Se₃ by over half."], "caution": "Some of these results are doubtful; see the notes after them.", "structure": {"cell": {"a": 4.564, "b": 5.993, "c": 13.796}, "sites": [["Pd", "4g", 0, 0.2338, 0], ["Pd", "4i", 0, 0, 0.1856], ["Pd", "8l", 0, 0.2435, 0.3663], ["Ge", "2b", 0, 0.5, 0.5], ["Bi", "4j", 0.5, 0, 0.3229]], "relaxed_in": "r²SCAN", "starting_structure": "a calculated one from the Alexandria database"}, "values": {"sites": {"Pd1": {"Vzz_1e21_V_per_m2": -1.98, "asymmetry": 0.74, "isotope": "105Pd", "quadrupole_coupling_size_MHz": 31.6, "highest_NQR_line_MHz": 8.71}, "Pd2": {"Vzz_1e21_V_per_m2": 2.07, "asymmetry": 0.03, "isotope": "105Pd", "quadrupole_coupling_size_MHz": 33.0, "highest_NQR_line_MHz": 9.9}, "Pd3": {"Vzz_1e21_V_per_m2": 2.37, "asymmetry": 0.13, "isotope": "105Pd", "quadrupole_coupling_size_MHz": 37.8, "highest_NQR_line_MHz": 11.3}, "Ge": {"Vzz_1e21_V_per_m2": 9.12, "asymmetry": 0.22, "isotope": "73Ge", "quadrupole_coupling_size_MHz": 43.2, "highest_NQR_line_MHz": 7.18}, "Bi": {"Vzz_1e21_V_per_m2": -22.5, "asymmetry": 0.36, "Vzz_axis": "along a", "isotope": "209Bi", "quadrupole_coupling_size_MHz": 229, "highest_NQR_line_MHz": 37.8}}}, "ground_state": {"method": "r²SCAN", "program": "our DFT code", "energy_above_hull_meV_per_atom": 50, "magnetic_order": "none"}, "notes_on_the_results": {"notes": ["By Löwdin's projections, Bi's p orbital along the axis of Vzz holds 1.11 electrons, and the two across it 1.05 each on average. These counts move charge from anions to cations, so they compare only between sites with like neighbours, and to about 0.03 electron. In our tests an imbalance of under 0.2 electron followed the gradient poorly.", "The gradient at Pd1, Pd2 and Pd3 is what is left of large parts that cancel. In our repeats of gradients over 0.3 × 10²¹ V/m² that passed our other checks, our DFT code's and VASP's sizes differed by over a quarter at 3 of 36 sites of Pd and 12 of 55 of Pt.", "At Pd1, Pd2, Pd3 and Ge, a coarser mesh of k-points may change the gradient by up to a quarter, or by 0.04 × 10²¹ V/m² where it is small."]}, "run_times": {"this_property": ["Our DFT code, r²SCAN single point with electric field gradients (11 atoms, 1,125 k-points, 800 eV cutoff): 51 s on 16 vCPUs (Intel Xeon).", "Our DFT code, r²SCAN single point with electric field gradients (11 atoms, 480 k-points, 800 eV cutoff): 71 s on 4 vCPUs (Intel Xeon).", "Our DFT code, r²SCAN single point (11 atoms, 480 k-points): 49 s on 4 vCPUs (Intel Xeon).", "Together these used 22 vCPU-minutes."]}}